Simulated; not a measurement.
{"formula": "Na2CaHgF6", "space_group": "R3", "property": "effective masses", "method": {"name": "r²SCAN without spin–orbit coupling or phonons, as the bare bands' conductivity masses, averaged over each edge's carriers at 300 K", "program": "The DFT code and BoltzTraP2 26.3.1", "known_error": "We have no test on bands as narrow as its holes', whose masses depend strongly on the functional, and whose real carriers often hop as small polarons, while in our tests the electrons' masses of 12 semiconductors were 8% off HSE06's."}, "notes": ["A carrier's mass is the harmonic mean over directions.", "The distance to the next band is the least at one k-point, among the states within 0.1 eV of the edge.", "Spin–orbit coupling on its heavy atoms can change the masses markedly.", "Coordinates of k are in the reciprocal axes of the conventional cell.", "The remaining notes are on the crystal's structure and ground state.", "The gap of a halide in r²SCAN is typically 25 to 35% too narrow, by our tests.", "With spin–orbit coupling a gap in r²SCAN is usually too narrow, so it needn't be nearer the real one than the gap without."], "values": {"electron_mass_mₑ": 0.77, "electron_density_of_states_mass_mₑ": 0.75, "effective_density_of_conduction_states_at_300_K_per_cm3": 1.6e+19, "conduction_bottom_at": "Γ", "distance_to_the_next_conduction_band_eV": "over 5", "hole_mass_mₑ": 13, "hole_masses_by_direction_mₑ": {"in the ab plane": 16, "along c": 8.6}, "hole_density_of_states_mass_mₑ": 16, "effective_density_of_valence_states_at_300_K_per_cm3": 1.6e+21, "valence_top_at": "near k = (0, 0, 0.86)", "distance_to_the_next_valence_band_eV": 0.0}, "structure": {"cell": {"a": 5.801, "c": 15.085}, "sites": [["Na", "3a", 0, 0, 0], ["Na", "3a", 0, 0, 0.4969], ["Ca", "3a", 0, 0, 0.7095], ["Hg", "3a", 0, 0, 0.2124], ["F", "9b", 0.0376, 0.672, 0.7715], ["F", "9b", 0.0422, 0.3771, 0.2732]], "relaxed_in": "r²SCAN", "starting_structure": "a calculated one from the Alexandria database"}, "ground_state": {"method": "r²SCAN", "program": "dft", "energy_above_hull_meV_per_atom": 38, "magnetic_order": "none"}, "notes_on_the_results": {"notes": ["Electrons, whose edge lies at Γ: 0.77 mₑ in all directions. Their density-of-states mass, with all bands and valleys, is 0.75 mₑ. At the edge's own wavevector, the next band lies 5.25 eV higher. Among the states within 0.1 eV of the edge, that vertical distance falls to about 5.07 eV."]}, "run_times": {"this_property": ["r²SCAN single point with band energies, 3 runs (10 atoms, 4×4×4 k-mesh): from 9 s (bands at 1 k-point) to 33 s (bands at 114 k-points) on 4 vCPUs (Intel Xeon), summing to 65 s.", "r²SCAN single point with band energies, 3 runs (10 atoms, 4×4×4 k-mesh): from 12 s to 29 s (both of those: bands at 320 k-points) on 16 vCPUs, summing to 65 s.", "BoltzTraP2, band interpolation and Boltzmann transport (10 atoms, 3 bands, 337 irreducible k-points): 6 s on 4 vCPUs (AMD EPYC).", "Together these used 22 vCPU-minutes."]}}